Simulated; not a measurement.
{"formula": "NaCrSi2O6", "space_group": "C2/c", "property": "lattice thermal conductivity", "of": {"temperature_K": 600}, "method": {"name": "the phonons' Boltzmann equation with three-phonon, four-phonon and isotope scattering but none by spins, and wave-like tunnelling between branches, on forces from r²SCAN+U", "program": "The DFT code, phono3py 4.13 and FourPhonon 1.3, with our own scripts for the force constants", "known_error": "In our test of r²SCAN near 300 K on 44 crystals that are bonded in three dimensions, it lay typically 13% above single crystals' measured values and 50% above polycrystals', and one in ten was off by a factor of 2. None of those was a metal or a magnet, or held hydrogen."}, "notes": ["The conductivity is a mean over directions, for the perfect lattice as it is at 0 K, whether or not that survives to this temperature.", "The force constants were fitted to the forces in 70 randomly displaced supercells, with Born charges found by perturbation theory with PBEsol+U, on the crystal as relaxed in that, with a U of 2.8 eV on Cr.", "The forces are those of the ferromagnetic state that was calculated, at 0 K. Heat that the spins carry is left out, and so is their scattering of phonons. That scattering would lower the lattice's part, above all where the spins are disordered. In our test at 300 K, MnF₂, MnO and MnTe, and NiO and Fe₂O₃ with a U, came out at 0.7 to 1.4 times their measured conductivities, but Cr₂O₃ at 3.4 times.", "The strongest bonds set the cubic forces' share, which says little of a loosely held atom.", "The carriers' medians are weighted by the heat that each mode carries, and that of the free path needn't be the product of the other two. These medians follow whichever modes still carry the heat, so more scattering can raise them.", "Branches are counted from the lowest at each wavevector.", "The phonons' mesh has 350 wavevectors, and a listed mode's share of the heat is that of all its equivalent wavevectors together. The modes nearest Γ also stand for the longer waves that the mesh misses, so their shares, and those of the lowest frequencies, depend on the mesh. The four-phonon rates are sampled at random, so the lifetime and share of a mode that is scattered mostly that way can be far off.", "Tunnelling between branches is in the conductivity, and is left out of the shares of the heat and of the medians.", "An element's sites are numbered in the order in which the structure lists them.", "The heat capacity and the diffusivity too are the vibrations' alone.", "Wavevectors q are in the reciprocal axes of the conventional cell.", "The remaining notes are on the crystal's structure and ground state.", "In our tests on oxides, the gap in r²SCAN with a U missed measured ones by 0.5 eV on average, and was about as often too wide as too narrow.", "r²SCAN+U can choose the wrong magnetic order, or give one to a crystal that really has none."], "caution": "The crystal's structure or ground state is in some doubt; see the notes after the results.", "structure": {"cell": {"a": 9.593, "b": 8.714, "c": 5.28, "beta": 107.68}, "sites": [["Na", "4e", 0, 0.2006, 0.25], ["Cr", "4e", 0, 0.5924, 0.25], ["Si", "8f", 0.2072, 0.0916, 0.7648], ["O", "8f", 0.114, 0.4201, 0.1375], ["O", "8f", 0.1393, 0.2589, 0.6944], ["O", "8f", 0.1467, 0.0097, 0.9899]], "relaxed_in": "r²SCAN+U (U = 1 eV on Cr)", "starting_structure": "a measured one from the Crystallography Open Database"}, "values": {"conductivity_W_per_m_K": 4.7, "conductivity_by_axis_W_per_m_K": {"a": 4.0, "b": 4.1, "c": 6.2}, "principal_conductivities_W_per_m_K": [3.9, 4.1, 6.2], "isotopically_pure_conductivity_W_per_m_K": 4.7, "conductivity_in_100_nm_grains_W_per_m_K": 3.9, "conductivity_by_axis_within_one_100_nm_grain_W_per_m_K": {"a": 3.2, "b": 3.1, "c": 5.4}, "frequency_below_which_heat_is_carried_in_100_nm_grains_cm-1": {"50%": 112, "90%": 488}, "percent_of_heat_by_the_lowest_three_branches_in_100_nm_grains": 56, "lattice_thermal_diffusivity_mm2_per_s": 1.4, "isochoric_heat_capacity_MJ_per_m3_K": 3.43, "heat_carriers": {"median_free_path_nm": 15, "median_speed_km_per_s": 4.0, "median_lifetime_ps": 3.1, "percent_of_heat_capacity_that_carries_half_the_heat": 0.65}, "frequency_below_which_heat_is_carried_cm-1": {"50%": 90, "90%": 402}, "percent_of_heat_by_frequency_cm-1": {"0 to 100": 56, "100 to 200": 20, "200 to 300": 9, "300 to 400": 5, "400 to 500": 3, "500 to 600": 2, "600 to 700": 1, "over 700": 4}, "percent_of_heat_by_branch": {"1": 22, "2": 25, "3": 18, "4": 2, "5": 2, "6": 2, "7 to 60": 29}, "modes_that_carry_the_most_heat": [{"branch": 3, "at": "q = (0, 1/5, 0)", "equivalent_wavevectors": 2, "frequency_cm-1": 60, "speed_km_per_s": 7.7, "lifetime_ps": 12, "percent_of_heat": 3.7}, {"branch": 3, "at": "q = (1/5, 0, 0)", "equivalent_wavevectors": 2, "frequency_cm-1": 58, "speed_km_per_s": 7.8, "lifetime_ps": 13, "percent_of_heat": 3.5}, {"branch": 1, "at": "q = (0, 1/5, 0)", "equivalent_wavevectors": 2, "frequency_cm-1": 33, "speed_km_per_s": 4.0, "lifetime_ps": 32, "percent_of_heat": 2.6}, {"branch": 1, "at": "q = (1/5, 0, 0)", "equivalent_wavevectors": 2, "frequency_cm-1": 31, "speed_km_per_s": 4.9, "lifetime_ps": 22, "percent_of_heat": 2.4}, {"branch": 1, "at": "q = (1/5, 1/5, 0)", "equivalent_wavevectors": 4, "frequency_cm-1": 45, "speed_km_per_s": 4.2, "lifetime_ps": 16, "percent_of_heat": 2.4}, {"branch": 2, "at": "q = (0, 0, 1/7)", "equivalent_wavevectors": 2, "frequency_cm-1": 44, "speed_km_per_s": 4.5, "lifetime_ps": 17, "percent_of_heat": 2.1}, {"branch": 2, "at": "q = (1/5, 0, −1/7)", "equivalent_wavevectors": 2, "frequency_cm-1": 52, "speed_km_per_s": 5.2, "lifetime_ps": 13, "percent_of_heat": 2.0}, {"branch": 3, "at": "q = (1/5, 1/5, 0)", "equivalent_wavevectors": 4, "frequency_cm-1": 85, "speed_km_per_s": 7.2, "lifetime_ps": 4.5, "percent_of_heat": 2.0}], "heat_capacity_weighted_anharmonic_linewidth_percent_of_frequency": 2.8, "cubic_forces_at_classical_thermal_displacements_percent_of_harmonic": 19, "four_phonon_percent_of_heat_carrying_phonons_scattering": 20, "tunnelling_percent_of_conductivity": 18}, "ground_state": {"method": "r²SCAN+U", "program": "dft", "energy_above_hull_meV_per_atom": 0, "magnetic_order": "ferromagnetic", "kind_of_order_is_decided_in_this_method": false}, "notes_on_the_results": {"notes": ["The direction of the lowest principal value lies 5° from the normal to b and c.", "The conductivity would be 24% higher without four-phonon scattering, and unchanged in the relaxation-time approximation.", "Our own correction for the longest sound waves, which phono3py's mesh samples poorly, gives 13% of the conductivity.", "The grains' walls are taken to scatter every phonon. The conductivity in grains includes 0.84 W/(m K) of tunnelling, which was calculated again with the walls' scattering added to the modes' widths. The values by axis within one grain include tunnelling.", "Tunnelling isn't calculated again for the mean values without four-phonon scattering and with one isotope of each element, but is held at 0.83 W/(m K).", "By the fitted force constants, the lowest optical mode at Γ is 120 cm⁻¹, moving the atoms mostly along a, with 85% of its kinetic energy on Na; and the lowest mode of the waves that double the cell, at the zone-boundary point q = (1, 0, 0), is 76 cm⁻¹, with 51% of its kinetic energy on O (38% on O3 and 11% on O1), 23% on Na, 16% on Si and 10% on Cr. A mode can be low because its atoms are heavy, so these shares needn't show which atom is held most loosely.", "A separate calculation of its harmonic spectrum, by frozen waves, found no imaginary mode at its own wavevectors.", "The remaining notes are on the crystal's structure and ground state.", "The magnetic order is undecided, since the lowest states are too close to rank with confidence.", "The gap depends on the order: in r²SCAN+U and on the same k-points, another state, with opposed spins and no net moment, has a gap that is 0.12 eV wider."]}, "run_times": {"this_property": ["Drawing of randomly displaced supercells: 2 s on 4 vCPUs (AMD EPYC).", "r²SCAN+U single point, 74 runs (spin-polarised): from 8 s (60 atoms, 6 k-points) to 59 s (100 atoms, 6 k-points) on 16 vCPUs, summing to 25 min.", "PBEsol+U single point (20 atoms, 45 k-points, spin-polarised): 13 s on 4 vCPUs (AMD EPYC).", "PBEsol+U single point (20 atoms, 175 k-points, spin-polarised): 10 s on 16 vCPUs (AMD EPYC).", "PBEsol+U relaxation (20 atoms, 45 k-points, spin-polarised, 5 steps): 10 s on 16 vCPUs (AMD EPYC).", "PBEsol+U single point with band energies, 3 runs (20 atoms, 175 k-points, spin-polarised): from 9 s (bands at 17 k-points) to 21 s (bands at 107 k-points) on 16 vCPUs (AMD EPYC), summing to 50 s.", "PBEsol+U DFPT permittivity and Born charges with their ground state (20 atoms, 75 k-points, further k-points of its own for the field's response, spin-polarised): 36 s on 16 vCPUs (AMD EPYC).", "phono3py and FourPhonon, phonon Boltzmann transport with three-phonon scattering and randomly sampled four-phonon processes, after a fit of force constants to given forces (20 atoms, 350 three-phonon q-points): 5.9 min on 16 vCPUs (AMD EPYC).", "Together these used 8.7 vCPU-hours."]}}